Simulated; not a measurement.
{"formula": "Sc3Ni7B2", "space_group": "R-3m", "property": "optical response and colour of a metal", "method": {"name": "r²SCAN", "program": "dft", "known_error": "In our tests on 21 metals, its reflectance near 633 nm missed the measured one by 4 percentage points in the median, but by 19 to 28 in copper, TiN and AuAl₂, and in an earlier test by 38 in VN."}, "notes": ["The spectrum is that of independent particles, without local fields or spin–orbit coupling. The free electrons' damping isn't calculated, but taken as 0.1 eV. The transitions between bands are smeared by 0.1 eV, and their lifetimes, which would smooth peaks and dips, are left out.", "A reflectance is a flat surface's at normal incidence, and the colour is that of its mirror reflection in daylight. They and ε are means over polarisations. The film is free-standing and has that mean ε, and the sunlight is AM1.5G. The sphere is far smaller than the wavelength, and a value for a range is a mean over photon energy.", "The lowest plasmon is taken as the first energy at which ε₁ rises through zero with an ε₂ under 2, or under 5 if that zero is sharp. The strongest peak of energy loss can lie far higher. Over 8 eV ε₁ often grazes zero, so the plasmon can be many eV wide, and another zero could have counted. Its energy hasn't been tested against measurement."], "caution": "The crystal's structure or ground state is in some doubt; see the notes after the results.", "values": {"unscreened_plasma_energy_of_free_electrons_eV": 3.31, "least_unscreened_plasma_energy_over_polarisations_eV": 3.04, "polarisation_of_plasmon_and_onset": "along c", "lowest_plasmon_eV": 9.87, "interband_onset_eV": null, "reflectance_percent": {"450 nm": 50, "550 nm": 60, "633 nm": 60, "650 nm": 59}, "permittivity_at_633_nm": {"ε1": -4.1, "ε2": 24}, "interband_ε2": {"0.5 eV": 78, "0.75 eV": 50, "1 eV": 45, "1.25 eV": 29, "1.5 eV": 25, "2 eV": 24, "3 eV": 12, "5 eV": 7.2}, "plasmonic_quality_−ε1/ε2_at_633_nm": 0.17, "colour_CIELAB": {"L*": 81, "a*": 0, "b*": 8, "C*": 8}, "sunlight_absorbed_by_an_opaque_piece_percent": 40, "daylight_through_a_10_nm_film_percent": 24, "width_of_hyperbolic_range_eV": 0.0, "absorption_of_a_small_sphere_in_water_um2_per_um3": {"400 to 700 nm": 17, "700 to 1350 nm": 4.8}, "mean_interband_ε2_from_800_to_2500_nm": 42}, "structure": {"cell": {"a": 4.894, "c": 20.687}, "sites": [["Sc", "3a", 0, 0, 0], ["Sc", "6c", 0, 0, 0.1437], ["Ni", "3b", 0, 0, 0.5], ["Ni", "18h", 0.1661, 0.8339, 0.4025], ["B", "6c", 0, 0, 0.3328]], "relaxed_in": "r²SCAN", "starting_structure": "a calculated one from the Alexandria database"}, "ground_state": {"method": "r²SCAN", "program": "dft", "energy_above_hull_meV_per_atom": 7, "magnetic_order": "none"}, "notes_on_the_results": {"notes": ["The free electrons' plasma energy is 3.31 eV (3.0 across c and 3.8 along c). The plasmon is given for light polarised along c, where the crystal conducts best. With the transitions between bands, the lowest plasmon lies at 9.87 eV, where that polarisation's ε₁ rises through zero and ε₂, with the free electrons' part, is 1.7.", "For light polarised along c, the ε₂ of the transitions between bands is already over 1 at 0.3 eV, the lowest energy that is looked at, so no onset is given. A clear window, in which it stays under 1 just above the plasmon, is looked for only where the plasmon lies under 5 eV.", "At 633 nm, depending on the polarisation, it reflects 57% across c and 64% along c, a contrast of 7 points.", "The absorption of a small sphere of it in water has no strong, clear peak between 0.5 and 5 eV, but rises to 73 μm² per μm³ by 5 eV. The sphere's plasmon needs ε₁ near −3.5 and a small ε₂.", "From 2.97 eV to 3.30 eV, ε₁ is negative for one polarisation and positive for another. But to count as hyperbolic it has to be larger in size than ε₂ in both, and no such range is 0.05 eV wide. Within that stretch it comes nearest at 3.12 eV, where ε is 0.75 + 12i across c and −3.1 + 13i along c.", "The remaining notes are on the crystal's structure and ground state.", "The crystal lies 7 meV per atom above another structure of this formula, one built by analogy with a form of Lu₃Ni₇B₂, in space group P6_3/mmc."]}, "run_times": {"this_property": ["r²SCAN single point with independent-particle optics (12 atoms, 500 k-points, 181 bands, k·p interpolation between the k-points): 2.0 min on 4 vCPUs (AMD EPYC)."]}}